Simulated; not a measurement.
{"formula": "Mo3B2", "space_group": "P4/mbm", "property": "vacancy", "of": {"defect": "B vacancy", "charge": 0}, "method": {"name": "r²SCAN supercell, relaxed in a fixed cell", "program": "dft", "known_error": "In 25 pure metals the vacancy's energy was 0.3 eV from the measured one on average and up to 1.1 eV off; no alloy or metallic compound was checked, and of magnetic compounds only two oxides, whose O vacancies were 0.3 and 0.9 eV too high."}, "notes": ["It is in a supercell of 80 atoms that repeats every 10.6 Å.", "In the compound the chemical potential of B is at most its element's, and wherever it is lower, the vacancy costs less by as much."], "values": {"formation_energy_with_its_atom_put_in_its_element_eV": 1.51, "the_same_with_no_atom_moved_eV": 1.6, "element_as": "α-rhombohedral B (space group R-3m)", "change_of_net_moment_muB": 0.0}, "structure": {"cell": {"a": 6.01, "c": 3.145}, "sites": [["Mo", "2a", 0, 0, 0], ["Mo", "4h", 0.1729, 0.6729, 0.5], ["B", "4g", 0.3877, 0.8877, 0]], "relaxed_in": "r²SCAN", "starting_structure": "a calculated one from the Materials Project"}, "ground_state": {"method": "r²SCAN", "program": "dft", "energy_above_hull_meV_per_atom": 21, "magnetic_order": "none"}, "notes_on_the_results": {"notes": ["Relaxing moves the nearest atom, B, by 0.02 Å outwards.", "The final run's finer k-points raised the vacancy's energy by 0.18 eV, which is included. A learned potential (PET-OMat) gave DFT its first guess, and found no other low minimum by pushing the atoms around this vacancy."]}, "run_times": {"this_property": ["The learned potential PET-OMat, relaxations of a supercell with a vacancy (79 atoms, 1 defect position): 19 s on 16 vCPUs (Intel Xeon).", "r²SCAN relaxation in a fixed cell, 2 runs (3×3×3 k-mesh, 4 steps): 56 s (79 atoms) and 59 s (80 atoms) on 16 vCPUs (AMD EPYC).", "r²SCAN single point, 4 runs (79 atoms): from 38 s (3×3×3 k-mesh) to 3.3 min (192 k-points) on 16 vCPUs (AMD EPYC), summing to 6.5 min.", "r²SCAN single point, 2 runs (10 atoms): 7 s (216 k-points) and 17 s (1,536 k-points) on 4 vCPUs (AMD EPYC).", "Together these used 2.3 vCPU-hours.", "Its runs, timed or not, include those on the perfect crystal, but not any shared ones behind its element's energy."]}}